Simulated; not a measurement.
{"formula": "V2WCr", "space_group": "P4/mmm", "property": "magnetic ground state among collinear orders", "method": {"name": "r²SCAN", "program": "dft", "known_error": "On metals of V to Ni other than oxides and halides in our tests, it told rightly whether a magnet has a net moment or is an antiferromagnet in 82 of 96, made strong magnets' net moments 14% too large on average, and gave moments to 13 of 22 that have no magnetic order. Its competing phases and elements may have used any of our builds. Put on one zero, their energies agreed within 0.13 meV per atom in nine of ten, but about one magnetic run in fifty ended in another state."}, "notes": ["The moments are spins alone, and a site's is that within a sphere whose radius is about 0.4 of its atom's shortest bond.", "The values with spin–orbit coupling rest on a further run, with no atom moved and the spins started along c. All the others leave it out.", "r²SCAN puts the magnetic metals Cr, Fe and Co too low in energy beside many of their compounds, so one that has been made can seem unstable, most of all where that element is among its competing phases.", "Plain r²SCAN's moments in the antiferromagnetic metals that we tested were about right where the measured ones are large, but 1 to 2 μB too high where those are about 2 μB or less. Plain r²SCAN also gives moments, small or large, to many metals that have no magnetic order."], "caution": "Some of these results are doubtful; see the notes after them.", "structure": {"cell": {"a": 3.006, "c": 6.038}, "sites": [["V", "2g", 0, 0, 0.2584], ["W", "1c", 0.5, 0.5, 0], ["Cr", "1d", 0.5, 0.5, 0.5]], "relaxed_in": "r²SCAN", "starting_structure": "a calculated one from the Alexandria database"}, "values": {"magnetic_order": "antiferromagnetic", "kind_of_order_is_decided_in_this_method": true, "net_moment_μB_per_formula_unit": 0.0, "site_moments_μB": {"V": [0.8, -0.8], "Cr": [1.62, -1.62]}, "with_spin_orbit": {"sizes_of_spin_moments_μB": {"V": 0.81, "Cr": 1.62}}, "without_it_on_the_same_k_points": {"sizes_of_spin_moments_μB": {"V": 0.83, "Cr": 1.64}}, "list_of_orders": [{"order": "the ground state's order (spins opposed in all of the Cr–V pairs at 2.56 Å, none of the Cr–Cr pairs at 3.00 Å and all of the V–V pairs at 3.14 Å)", "energy_meV_per_magnetic_atom": -14.7}, {"order": "Cr opposed to V (spins opposed in all of the Cr–V pairs at 2.56 Å, none of the Cr–Cr pairs at 3.00 Å and none of the V–V pairs at 3.14 Å) (0.5 μB on V and 1.1 μB on Cr)", "energy_meV_per_magnetic_atom": 0}, {"order": "spins opposed in half of the Cr–Cr pairs at 3.00 Å (no moment on V and 0.2 μB on Cr)", "energy_meV_per_magnetic_atom": 10.1}]}, "ground_state": {"method": "r²SCAN", "program": "dft", "energy_above_hull_meV_per_atom": 43}, "notes_on_the_results": {"notes": ["By their coarse meshes of k-points, the list's energies can be several meV off.", "Spins are opposed in all of the Cr–V pairs at 2.58 Å and in none of the V–V pairs at 2.92 Å. The spins form alternating (001) layers, 1.5 to 3.1 Å apart.", "This is the lowest state found from 19 collinear starts. The list's distances and energies, per V or Cr atom, are from rougher runs with fewer k-points, on the structure relaxed from parallel spins. With the two compared states relaxed and with the full k-points, this state lies 16.6 meV per V or Cr atom below the state that parallel spins led to. Some spins of a parallel start turned over by themselves, so there is no relaxed parallel state to compare with. The list leaves out the state without moments, which lies at +10.1."]}}